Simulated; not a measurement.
{"formula": "AgMn3(H2AsO4)(AsO4)2", "space_group": "C2/c", "property": "electric field gradients and quadrupole couplings", "method": {"name": "r²SCAN+U (U = 1.7 eV on Mn)", "program": "dft", "known_error": "In our tests on 74 crystals, none a known magnet or with a U, 83 quadrupole couplings lay typically 10% from the measured ones, but small ones can be far off, and in four salts with nearly degenerate d orbitals Fe's Mössbauer splittings were mostly 1.6 to 3 times too large."}, "notes": ["The gradients are for atoms at rest. Vzz is the tensor's principal value of largest size. A coupling is the size of eQVzz/h, for the isotope's tabulated quadrupole moment Q (Stone, IAEA, INDC(NDS)-0833, 2021). A site's number counts its element's sites in the structure's order.", "The gradients are those of the magnetic state, whose order, uneven filling of the orbitals or slight distortion can give a site a gradient or an asymmetry that the structure's symmetry forbids. Where it makes a site's atoms differ, the largest is given. An NQR line leaves out the hyperfine field of that order, which would split it.", "Our tests had no ²H. Where water or a CH₃, NH₃ or NH₄ group turns, a measured coupling is an average, and can be far smaller.", "The remaining notes are on the crystal's structure and ground state.", "In our tests on oxides of divalent Mn or Ni, the gap in r²SCAN with a U was mostly too narrow, by up to 1.8 eV.", "r²SCAN+U can choose the wrong magnetic order, or give one to a crystal that really has none."], "caution": "Some of these results are doubtful; see the notes after them.", "structure": {"cell": {"a": 12.411, "b": 12.693, "c": 6.916, "beta": 113.56}, "sites": [["Ag", "4e", 0, 0.0039, 0.25], ["Mn", "4e", 0, 0.712, 0.25], ["Mn", "8f", 0.1999, 0.1584, 0.6114], ["H", "8f", 0.1133, 0.4834, 0.2973], ["As", "4e", 0, 0.3183, 0.25], ["As", "8f", 0.2209, 0.1174, 0.1144], ["O", "8f", 0.0341, 0.247, 0.4697], ["O", "8f", 0.1145, 0.4002, 0.2692], ["O", "8f", 0.1357, 0.4093, 0.835], ["O", "8f", 0.1496, 0.0013, 0.0999], ["O", "8f", 0.1523, 0.1776, 0.8778], ["O", "8f", 0.2113, 0.1902, 0.311]], "relaxed_in": "r²SCAN+U (U = 1.7 eV on Mn)", "starting_structure": "a measured one from the Crystallography Open Database"}, "values": {"sites": {"Ag": {"Vzz_1e21_V_per_m2": 14.3, "asymmetry": 0.19}, "Mn1": {"Vzz_1e21_V_per_m2": -2.18, "asymmetry": 0.04, "isotope": "55Mn", "quadrupole_coupling_size_MHz": 17.4, "highest_NQR_line_MHz": 5.23}, "Mn2": {"Vzz_1e21_V_per_m2": 2.87, "asymmetry": 0.61, "isotope": "55Mn", "quadrupole_coupling_size_MHz": 22.9, "highest_NQR_line_MHz": 6.46}, "H": {"Vzz_1e21_V_per_m2": 1.21, "asymmetry": 0.32, "isotope": "2H", "quadrupole_coupling_size_MHz": 0.083, "highest_NQR_line_MHz": 0.069}, "As1": {"Vzz_1e21_V_per_m2": 9.25, "asymmetry": 0.85, "Vzz_axis": "at 88° to its shortest bond (to O)", "isotope": "75As", "quadrupole_coupling_size_MHz": 69.5, "highest_NQR_line_MHz": 38.7}, "As2": {"Vzz_1e21_V_per_m2": 2.2, "asymmetry": 0.72, "isotope": "75As", "quadrupole_coupling_size_MHz": 16.6, "highest_NQR_line_MHz": 8.98}, "O1": {"Vzz_1e21_V_per_m2": 14.0, "asymmetry": 0.29, "isotope": "17O", "quadrupole_coupling_size_MHz": 8.67, "highest_NQR_line_MHz": 2.56}, "O2": {"Vzz_1e21_V_per_m2": 12.9, "asymmetry": 0.82, "isotope": "17O", "quadrupole_coupling_size_MHz": 8.0, "highest_NQR_line_MHz": 2.18}, "O3": {"Vzz_1e21_V_per_m2": 13.0, "asymmetry": 0.5, "isotope": "17O", "quadrupole_coupling_size_MHz": 8.04, "highest_NQR_line_MHz": 2.31}, "O4": {"Vzz_1e21_V_per_m2": 11.9, "asymmetry": 0.1, "isotope": "17O", "quadrupole_coupling_size_MHz": 7.34, "highest_NQR_line_MHz": 2.2}, "O5": {"Vzz_1e21_V_per_m2": 13.1, "asymmetry": 0.26, "isotope": "17O", "quadrupole_coupling_size_MHz": 8.1, "highest_NQR_line_MHz": 2.4}, "O6": {"Vzz_1e21_V_per_m2": 13.3, "asymmetry": 0.35, "isotope": "17O", "quadrupole_coupling_size_MHz": 8.21, "highest_NQR_line_MHz": 2.41}}}, "ground_state": {"method": "r²SCAN+U", "program": "dft", "energy_above_hull_meV_per_atom": 0, "magnetic_order": "antiferromagnetic", "kind_of_order_is_decided_in_this_method": false}, "notes_on_the_results": {"notes": ["By Löwdin's projections, As1's p orbital along the axis of Vzz holds 0.65 electrons, and the two across it 0.66 each on average; As2's p orbital along the axis of Vzz holds 0.66 electrons, and the two across it 0.67 each on average. These counts move charge from anions to cations, so they compare only between sites with like neighbours, and to about 0.03 electron. In our tests an imbalance of under 0.2 electron followed the gradient poorly.", "Where the asymmetry is near 1, Vzz's sign and axis say little.", "The remaining notes are on the crystal's structure and ground state.", "The magnetic order is undecided, since the lowest states are too close to rank with confidence.", "The gap depends on the order: in r²SCAN+U and on the same k-points, another state, with a net moment of 5.0 μB per formula unit, has a gap that is 0.14 eV narrower."]}, "run_times": {"this_property": ["r²SCAN+U single point with electric field gradients (42 atoms, 96 k-points, spin-polarised): 3.6 min on 16 vCPUs (AMD EPYC).", "r²SCAN+U single point (42 atoms, 96 k-points, spin-polarised): 4.9 min on 16 vCPUs (AMD EPYC).", "Together these used 2.3 vCPU-hours."]}}